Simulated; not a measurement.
{"formula": "Y2Ir2O7", "space_group": "Fd-3m", "property": "electric field gradients and quadrupole couplings", "method": {"name": "r²SCAN", "program": "dft", "known_error": "These runs use the DFT code's usual PAW data, as the ground state did."}, "notes": ["The gradients are for atoms at rest. Vzz is the tensor's principal value of largest size. A coupling is the size of eQVzz/h, for the isotope's tabulated quadrupole moment Q (Stone, IAEA, INDC(NDS)-0833, 2021). A site's number counts its element's sites in the structure's order.", "Spin–orbit coupling is left out, which can move the gradients at and beside Ir. In our tests it moved some heavy elements' by next to nothing, and Bi's in Bi₂Se₃ by over half.", "The gradients are those of the magnetic state, whose order, uneven filling of the orbitals or slight distortion can give a site a gradient or an asymmetry that the structure's symmetry forbids. Where it makes a site's atoms differ, the largest is given. An NQR line leaves out the hyperfine field of that order, which would split it.", "The gradient at Ir depends on how its open d shell is filled, which spin–orbit coupling, left out here, can change. In our tests on four salts of Fe with nearly degenerate d orbitals, the splittings were mostly 1.6 to 3 times too large.", "The remaining notes are on the crystal's structure and ground state.", "Without a U, r²SCAN can turn an insulating oxide or halide with moments into a metal.", "The magnetic orders were compared without spin–orbit coupling, which is strong on Ir, and can change which is lowest.", "r²SCAN can give a metal moments that are too large, or that the real one lacks, and can choose the wrong order."], "caution": "Some of these results are doubtful; see the notes after them.", "structure": {"origin_choice": 2, "cell": {"a": 10.164}, "sites": [["Y", "16c", 0, 0, 0], ["Ir", "16d", 0.5, 0.5, 0.5], ["O", "8a", 0.125, 0.125, 0.125], ["O", "48f", 0.4128, 0.125, 0.125]], "relaxed_in": "r²SCAN", "starting_structure": "a calculated one from the Materials Project"}, "values": {"sites": {"Y": {"Vzz_1e21_V_per_m2": -11.3, "asymmetry": 0.0}, "Ir": {"Vzz_1e21_V_per_m2": -10.5, "asymmetry": 0.0, "Vzz_axis": "along ⟨111⟩", "isotope": "191Ir", "quadrupole_coupling_size_MHz": 207, "highest_NQR_line_MHz": 104}, "O1": {"Vzz_1e21_V_per_m2": 0.0}, "O2": {"Vzz_1e21_V_per_m2": 7.52, "asymmetry": 0.66, "isotope": "17O", "quadrupole_coupling_size_MHz": 4.65, "highest_NQR_line_MHz": 1.3}}}, "ground_state": {"method": "r²SCAN", "program": "dft", "energy_above_hull_meV_per_atom": 0, "magnetic_order": "ferromagnetic"}, "notes_on_the_results": {"notes": ["Among the atoms of Ir, Vzz lies along 4 different directions.", "By Löwdin's projections in the DFT code, Ir's d orbitals hold 7.02 electrons, and dxy + dx²−y² − (dxz + dyz)/2 − dz² is −0.45, with z along the axis of Vzz. These counts move charge from anions to cations, so they compare only between sites with like neighbours, and to about 0.03 electron. A positive imbalance makes Vzz more positive, but uneven p orbitals, which aren't counted, often outweigh it.", "The gradient at Ir is less sure than the known error says.", "At Y and O2, a coarser mesh of k-points may change the gradient by up to a quarter, or by 0.04 × 10²¹ V/m² where it is small.", "The remaining notes are on the crystal's structure and ground state.", "The Ir ions lie on a symmetry axis and, by a rough count from the net moment, may have their d level partly filled, and no run started from a Jahn–Teller distortion that alternates from ion to ion. So r²SCAN could have missed a gap that needs such a distortion, or an order of the orbitals or charges."]}, "run_times": {"this_property": ["r²SCAN single point with electric field gradients (22 atoms, 9×9×9 k-mesh, spin-polarised): 97 s on 4 vCPUs (Intel Xeon).", "r²SCAN single point with electric field gradients on a coarser k-mesh as a check (22 atoms, 7×7×7 k-mesh, spin-polarised): 2.0 min on 4 vCPUs (Intel Xeon).", "r²SCAN single point (22 atoms, 432 k-points, spin-polarised): 33 s on 16 vCPUs (AMD EPYC).", "Together these used 23 vCPU-minutes."]}}